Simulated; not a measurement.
{"formula": "SiS2", "space_group": "I-42d", "property": "point defect", "of": {"defect": "Co on Si's site"}, "method": {"name": "HSE06 supercell at one k-point, with the atoms held where r²SCAN left them after a search in PBEsol, and corrected for its size", "program": "VASP 6.6.1, with our DFT code for the band gap and the permittivities, and pydefect 0.10.1 for the correction", "known_error": "Twelve levels of V to Ni in five semiconductors, none an oxide or halide, lay 0.2 eV too near the valence band on average and up to 0.75."}, "notes": ["Charges from +3 to −3 were calculated, in a supercell of 48 atoms whose images lie 11.1 Å apart. There, at one mean-value k-point, away from Γ, VASP relaxed 32 defect structures with PBEsol, and then, with r²SCAN, the best at each charge that the defect held. A relaxation stops, often at its first step in the second functional, once it is predicted to gain under 4 meV more in the first or 8 meV in the second, and that gain is counted. One that runs out of steps may have up to 50 meV left. The size correction (after Kumagai and Oba) uses a static permittivity of 6.7 to 7.7 by axis.", "Where Co has a partly filled d or f shell, its levels are less sure, since its structures and spins are r²SCAN's, and a hybrid too can misplace such a shell.", "Only the nearest neighbours are listed, so longer bonds may be left out.", "The remaining notes are on the crystal's structure and ground state.", "The measured crystal that matches it was made under high pressure, and may be only metastable at normal pressure.", "A real form can lie above another if it is made at high pressure or temperature. DFT can also misrank two forms, as r²SCAN puts rutile above anatase, and hcp Co above bcc.", "The gap in r²SCAN is typically 20 to 30% too narrow, by our tests."], "caution": "Some of these results are doubtful; see the notes after them.", "values": {"host_band_gap_eV": 4.2, "stable_charges": [1, 0, -1, -2], "transition_levels": [{"charges": "+1/0", "above_valence_band_eV": 0.06, "below_conduction_band_eV": 4.15}, {"charges": "0/-1", "above_valence_band_eV": 1.03, "below_conduction_band_eV": 3.17}, {"charges": "-1/-2", "above_valence_band_eV": 2.17, "below_conduction_band_eV": 2.04}]}, "structure": {"cell": {"a": 5.553, "c": 8.7}, "sites": [["Si", "4a", 0, 0, 0], ["S", "8d", 0.2177, 0.25, 0.125]], "relaxed_in": "r²SCAN", "starting_structure": "a measured one from the Crystallography Open Database"}, "ground_state": {"method": "r²SCAN", "program": "our DFT code", "energy_above_hull_meV_per_atom": 22, "magnetic_order": "none"}, "notes_on_the_results": {"notes": ["VASP then ran HSE06 on five of the defect's structures and on the perfect cell, with the atoms held. Those are the states that were stable in r²SCAN or might become so, and the hybrid hasn't tested any other charge. The valence-band top is the perfect cell's highest level, moved by r²SCAN's step from its k-point to the true top, and the gap of 4.2 eV is HSE06's by our DFT code.", "As the Fermi level rises through the gap, the defect's charge goes from +1 to 0, then −1, then −2. (+1/0) lies 0.06 eV above the valence-band top and 4.15 eV below the conduction-band bottom. (0/−1) lies 1.03 eV above the valence-band top and 3.17 eV below the conduction-band bottom. (−1/−2) lies 2.17 eV above the valence-band top and 2.04 eV below the conduction-band bottom.", "Counting from the valence-band top, the study from r²SCAN's energies, in the same gap, has (+1/0) at 0.62 eV; (0/−1) at 1.50 eV; (−1/−2) at 2.65 eV.", "At a charge of −1, with four unpaired electrons and 79% of the atoms' spin on one Co, it has 4 S at 2.20 Å, where Si had 4 S at 2.14 Å. At a charge of −2, with three unpaired electrons and 93% of the atoms' spin on one Co, it has 4 S at 2.25 Å, where Si had 4 S at 2.14 Å. At a charge of 0, with three unpaired electrons and 82% of the atoms' spin on one Co, it has 4 S at 2.15 Å, where Si had 4 S at 2.14 Å. At a charge of +1, it has 4 S at 2.08 Å, where Si had 4 S at 2.14 Å.", "The level (+1/0) lies so near the valence-band top that the charge +1 may not be stable. HSE06 often makes so wide a gap too narrow, by a few tenths of an eV or, in the widest, by over 2 eV, so levels may lie further from one edge or both than is given, and one just inside the true gap may be missed.", "The remaining notes are on the crystal's structure and ground state.", "The crystal lies 22 meV per atom above another structure of this formula, one built by analogy with a form of GeS₂, in space group P2_1/c, whose strongest bonds, judged by their lengths, form layers."]}, "run_times": {"this_property": ["Our DFT code, r²SCAN single point (6 atoms, 75 k-points): 5 s on 4 vCPUs (AMD EPYC).", "Our DFT code, HSE06 single point with band energies (6 atoms, 75 k-points, bands at 2 k-points): 17 s on 16 vCPUs (AMD EPYC).", "Our DFT code, r²SCAN single point with band energies (6 atoms, 128 k-points, bands at 4 k-points): 5 s on 4 vCPUs (AMD EPYC).", "Our DFT code, r²SCAN DFPT Γ-point phonons, permittivity and Born charges with their ground state (6 atoms, 75 k-points, further k-points of its own for the field's response): 19 s on 4 vCPUs (AMD EPYC).", "pydefect, finite-size charge corrections, 42 runs: 2 to 5 s each on 4 vCPUs, summing to 1.7 min.", "Its runs, timed or not, include those on the perfect crystal, and the semilocal search for the defect's structures."]}}